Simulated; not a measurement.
{"property": "binding energies and charge levels of a defect pair", "host": "monoclinic ZrO₂", "formula": "ZrO2", "space_group": "P2_1/c", "defect": "C on a site of O next to Sc on a site of Zr", "symbol": "C_O–Sc_Zr", "method": "The defects' values and the gaps are calculated by DFT, and not measured. The main ones are the hybrid HSE06's, with PBE0's and r²SCAN's beside them where those were obtained. The program is the DFT code, a plane-wave PAW code, at 420 eV, with one mean-value k-point in each supercell. In every functional the cell is held at r²SCAN's lattice, and the host's sites and the distances between them are r²SCAN's. At each charge r²SCAN relaxed many starts in the small cell (sites, bonds made or broken, spins and random moves), and the best of those in the main cell. HSE06 then relaxed the best few at the charges that might be stable, with further starts where a carrier might settle on one atom. PBE0, whose gap is wider, relaxed HSE06's lowest states again. Charged cells have Kumagai and Oba's correction (Phys. Rev. B 89, 195205), by our own code, with the static permittivity. Band edges are the perfect crystal's in the same functional, a hybrid's from a coarse mesh plus r²SCAN's change to a fine one, and they aren't shifted to the measured gap. As a check of the size, r²SCAN's lowest structures were relaxed again in the large cell. There is no spin–orbit coupling, dispersion term or vibrational energy. Each run's spin is collinear and fixed. Open shells with no net spin were tried only on dangling bonds in a covalent crystal, or where some moments had turned over by themselves. Holes on separate anions were mostly tried only with parallel spins, so their net spin is undecided.", "known_error": "Against 60 measured levels of pairs, most of them in Si and none a deep one in an oxide, this method's HSE06 missed by 0.09 eV on average and by at most 0.42, so close levels or spins may be in the wrong order, and 14 of the 60 came out metastable or at or beyond a band's edge. Against 18 measured binding energies HSE06 missed by 0.21 eV on average and by at most 0.74, nearly always binding too strongly. Other functionals' values weren't checked against measurements. Levels in wide-gap oxides and nitrides are probably less sure, since they move with the share of exact exchange. The large cell moved about 95% of r²SCAN's levels and bindings by 0.09 eV or less, though it tends to move a layered host's further. Searching 61 defects again, with three times the random moves, found a lower state in HSE06 for 5 of them, by 0.2 to 0.5 eV, and at 7 of 183 stable charges.", "definitions": "The two parts are nearest neighbours of their kinds of site, except where an atom has left its site and joins them, and an interstitial lies beside its partner or on an atom beside it. A binding energy is the separate parts' energy less the pair's, so it's positive where they attract. At a fixed charge the parts share it in the cheapest way that their counted states allow, which may leave a hole (h⁺) or an electron (e⁻) to the crystal. At a given Fermi level each has its own stable charge, and electrons come and go at that level. A neutral defect is the lowest of its neutral state and its charged ones with their carriers given to the crystal, at the band's edge or self-trapped. Each charge has the lowest sites, shape and spin that were found for it, so a level may join states on unlike sites. Levels are thermodynamic. Stable charges, structures and unlabelled values are HSE06's. A level at or just beyond an edge is of a localised state, and may lie inside the real gap, above all where HSE06's is too narrow. Another functional's values are for the same charges, from its own valence band, and may lie outside its own gap. They're left out where no such state was obtained in it, or its lowest isn't counted. A state isn't counted if a carrier has over 30% of its weight spread on the far half of the atoms, so shallow, hydrogen-like levels are missing, and such a donor or acceptor shows as charged across the gap. Nor is one in which the host breaks down at an extreme charge, by joining its anions with more holes than the parts bring or by further atoms leaving their sites, though most that have a milder charge's shape do count, as do most pairs with v_O at +2. Such states weren't searched in full. A state's energy is its cell's less the perfect cell's, with its electrons exchanged at the valence band's top and no reservoir for its atoms. Its nearest atoms are in Å from its middle. An atom's moment is the spin in its share of the cell, which can be a neighbour's dangling bond's. A small v is a vacancy.", "notes_with_values_in_HSE06_unless_they_name_another_method": ["Some of these results are doubtful; see the notes after them."], "band_gap_eV": {"HSE06": 5.21, "PBE0": 5.97, "r2SCAN": 4.16}, "binding_energies": {"at_fixed_charge": [{"reaction": "C_O(+6) + Sc_Zr(-1) → C_O–Sc_Zr(+5)", "binding_eV": {"HSE06": 1.71, "PBE0": 1.72, "r2SCAN": 1.72, "r2SCAN_in_the_large_cell": 1.8}}, {"reaction": "C_O(+4) + Sc_Zr(-1) → C_O–Sc_Zr(+3)", "binding_eV": {"HSE06": 1.64, "PBE0": 1.64, "r2SCAN": 1.52, "r2SCAN_in_the_large_cell": 1.58}}, {"reaction": "C_O(+2) + Sc_Zr(-1) → C_O–Sc_Zr(+1)", "binding_eV": {"HSE06": 0.89, "PBE0": 0.89, "r2SCAN": 0.91, "r2SCAN_in_the_large_cell": 0.9}}, {"reaction": "C_O(-2) + Sc_Zr(-1) → C_O–Sc_Zr(-3)", "binding_eV": {"HSE06": -0.67, "PBE0": -0.67, "r2SCAN": -0.65, "r2SCAN_in_the_large_cell": -0.68}}], "by_fermi_level_in_HSE06": [{"fermi_level": "the host's own trapped hole's", "reaction": "C_O(+6) + Sc_Zr(+1) + 2 e⁻ → C_O–Sc_Zr(+5)", "doubt": "Undecided, since in HSE06 it would move by -1.3 eV with the rearranged states that aren't counted.", "binding_eV": {"HSE06": 1.13}}, {"fermi_level": "mid-gap", "reaction": "C_O(+3) + Sc_Zr(-1) → C_O–Sc_Zr(+3) + e⁻", "binding_eV": {"HSE06": 1.63}}, {"fermi_level": "the conduction band's bottom", "reaction": "C_O(-2) + Sc_Zr(-1) → C_O–Sc_Zr(-3)", "binding_eV": {"HSE06": -0.67}}], "between_neutral_defects_in_HSE06": {"binding_eV": {"HSE06": 2.8}, "with_their_carriers_in_the_crystal": []}, "further_apart_in_r2SCAN": {"charge": -3, "about": "Some pairings beyond nearest neighbours, on the nearest pair's kinds of site, each relaxed once at its spin, with no search. A negative energy means that it's bound more strongly.", "pairings": [{"sites_apart_Å": 3.88, "energy_above_the_nearest_pair_eV": {"r2SCAN": -0.37}}, {"sites_apart_Å": 4.05, "energy_above_the_nearest_pair_eV": {"r2SCAN": -0.33}}, {"sites_apart_Å": 4.27, "energy_above_the_nearest_pair_eV": {"r2SCAN": -0.37}}, {"sites_apart_Å": 4.4, "energy_above_the_nearest_pair_eV": {"r2SCAN": -0.41}}, {"sites_apart_Å": 4.47, "energy_above_the_nearest_pair_eV": {"r2SCAN": -0.36}}, {"sites_apart_Å": 4.52, "energy_above_the_nearest_pair_eV": {"r2SCAN": -0.31}}, {"sites_apart_Å": 4.63, "energy_above_the_nearest_pair_eV": {"r2SCAN": -0.36}}, {"sites_apart_Å": 4.94, "energy_above_the_nearest_pair_eV": {"r2SCAN": -0.39}}]}}, "stable_charges_in_HSE06": [5, 3, 1, -3], "charge_transition_levels": [{"transition": "(+5/+3)", "above_valence_band_eV": {"HSE06": 2.51, "PBE0": 2.88, "r2SCAN": 1.7, "r2SCAN_in_the_large_cell": 1.73}, "below_conduction_band_in_HSE06_eV": 2.7}, {"transition": "(+3/+1)", "above_valence_band_eV": {"HSE06": 3.19, "PBE0": 3.57, "r2SCAN": 2.33, "r2SCAN_in_the_large_cell": 2.34}, "below_conduction_band_in_HSE06_eV": 2.02}, {"transition": "(+1/-3)", "above_valence_band_eV": {"HSE06": 3.31, "PBE0": 3.7, "r2SCAN": 2.58, "r2SCAN_in_the_large_cell": 2.59}, "below_conduction_band_in_HSE06_eV": 1.89}], "levels_of_metastable_charges_between": [{"transition": "(+5/+4)", "above_valence_band_eV": {"HSE06": 3.27, "r2SCAN": 2.46}, "below_conduction_band_in_HSE06_eV": 1.94}, {"transition": "(+4/+3)", "above_valence_band_eV": {"HSE06": 1.75, "r2SCAN": 0.94}, "below_conduction_band_in_HSE06_eV": 3.46}, {"transition": "(+3/+2)", "above_valence_band_eV": {"HSE06": 3.28, "r2SCAN": 2.37}, "below_conduction_band_in_HSE06_eV": 1.93}, {"transition": "(+2/+1)", "above_valence_band_eV": {"HSE06": 3.1, "r2SCAN": 2.3}, "below_conduction_band_in_HSE06_eV": 2.11}, {"transition": "(+1/0)", "above_valence_band_eV": {"HSE06": 3.39, "r2SCAN": 2.65}, "below_conduction_band_in_HSE06_eV": 1.82}, {"transition": "(0/-1)", "above_valence_band_eV": {"HSE06": 3.41, "r2SCAN": 2.69}, "below_conduction_band_in_HSE06_eV": 1.8}, {"transition": "(-1/-2)", "above_valence_band_eV": {"HSE06": 3.4, "r2SCAN": 2.58}, "below_conduction_band_in_HSE06_eV": 1.81}, {"transition": "(-2/-3)", "above_valence_band_eV": {"HSE06": 3.06, "r2SCAN": 2.4}, "below_conduction_band_in_HSE06_eV": 2.15}], "parts_alone": {"C_O": {"stable_charges_in_HSE06": [6, 4, 3, -2], "charge_transition_levels": [{"transition": "(+6/+4)", "above_valence_band_eV": {"HSE06": 2.47, "PBE0": 2.84, "r2SCAN": 1.6, "r2SCAN_in_the_large_cell": 1.63}, "below_conduction_band_in_HSE06_eV": 2.73}, {"transition": "(+4/+3)", "above_valence_band_eV": {"HSE06": 2.59, "PBE0": 2.96, "r2SCAN": 1.79, "r2SCAN_in_the_large_cell": 1.76}, "below_conduction_band_in_HSE06_eV": 2.61}, {"transition": "(+3/-2)", "above_valence_band_eV": {"HSE06": 2.95, "PBE0": 3.34, "r2SCAN": 2.2, "r2SCAN_in_the_large_cell": 2.21}, "below_conduction_band_in_HSE06_eV": 2.26}], "levels_of_metastable_charges_between": [{"transition": "(+6/+5)", "above_valence_band_eV": {"HSE06": 3.04, "PBE0": 3.4, "r2SCAN": 2.19, "r2SCAN_in_the_large_cell": 2.17}, "below_conduction_band_in_HSE06_eV": 2.17}, {"transition": "(+5/+4)", "above_valence_band_eV": {"HSE06": 1.91, "PBE0": 2.28, "r2SCAN": 1.02, "r2SCAN_in_the_large_cell": 1.08}, "below_conduction_band_in_HSE06_eV": 3.3}, {"transition": "(+3/+2)", "above_valence_band_eV": {"HSE06": 3.04, "PBE0": 3.44, "r2SCAN": 2.27, "r2SCAN_in_the_large_cell": 2.24}, "below_conduction_band_in_HSE06_eV": 2.17}, {"transition": "(+2/+1)", "above_valence_band_eV": {"HSE06": 2.88, "PBE0": 3.27, "r2SCAN": 2.08, "r2SCAN_in_the_large_cell": 2.09}, "below_conduction_band_in_HSE06_eV": 2.32}, {"transition": "(+1/0)", "above_valence_band_eV": {"HSE06": 3.0, "PBE0": 3.4, "r2SCAN": 2.45, "r2SCAN_in_the_large_cell": 2.46}, "below_conduction_band_in_HSE06_eV": 2.2}, {"transition": "(0/-1)", "above_valence_band_eV": {"HSE06": 3.06, "PBE0": 3.43, "r2SCAN": 2.12, "r2SCAN_in_the_large_cell": 2.12}, "below_conduction_band_in_HSE06_eV": 2.15}, {"transition": "(-1/-2)", "above_valence_band_eV": {"HSE06": 2.76, "PBE0": 3.15, "r2SCAN": 2.1, "r2SCAN_in_the_large_cell": 2.12}, "below_conduction_band_in_HSE06_eV": 2.45}]}, "Sc_Zr": {"stable_charges_in_HSE06": [1, 0, -1], "charge_transition_levels": [{"transition": "(+1/0)", "above_valence_band_eV": {"HSE06": 0.34, "PBE0": 0.73}, "below_conduction_band_in_HSE06_eV": 4.87}, {"transition": "(0/-1)", "above_valence_band_eV": {"HSE06": 0.58, "PBE0": 0.97, "r2SCAN": 0.08, "r2SCAN_in_the_large_cell": 0.07}, "below_conduction_band_in_HSE06_eV": 4.62}]}}, "states": [{"method": "HSE06", "charge": 5, "stable_for_fermi_levels_eV": [0.0, 2.51], "net_spin_μB": 0, "structure": "One C lies between the sites, with 3 O at 1.26 to 1.28 Å, 2 Zr at 2.54 to 2.84 Å and 1 Sc at 2.84 Å. One Sc lies 0.41 Å from a 7-fold site of Zr, with 6 O at 1.99 to 2.20 Å and 1 C at 2.84 Å. A 3-fold site of O is empty, 2.43 Å from the C and 2.39 Å from the Sc. Those two atoms are 2.84 Å apart.", "energy_eV": {"HSE06": 2358.055}, "of_which_Kumagai_Oba_correction_eV": 1.729, "nearest_atoms": ["C -0.64 0.39 1.38", "Sc 1.38 0.35 -0.61", "O -0.41 1.09 0.36", "O -1.00 -0.83 1.32", "O -0.60 0.94 2.54", "O 2.69 1.53 -1.53", "O 2.15 -1.18 -1.75", "O 0.22 1.01 -2.20", "O 1.71 -1.11 0.90", "O -2.69 -1.13 -1.54", "O 2.09 1.50 1.13", "Zr -1.48 0.04 -2.81", "Zr -2.08 -2.47 -0.02", "Zr -2.74 -0.10 2.72", "O -3.07 1.37 1.20", "O -0.24 -3.16 0.28", "O -0.28 -1.51 -3.35", "Zr 0.73 2.75 2.17", "O -2.58 1.52 -1.47"], "next_state_found": {"method": "HSE06", "higher_by_eV": {"HSE06": 0.03}, "net_spin_μB": 0, "structure": "One O lies between the sites, with 1 C at 1.27 Å, 3 Zr at 2.17 to 2.89 Å and 5 O at 2.19 to 2.77 Å. One C lies between the sites, with 3 O at 1.27 Å and 1 Sc at 2.49 Å. One Sc lies 0.42 Å from a 7-fold site of Zr, with 7 O at 1.99 to 2.41 Å and 1 C at 2.49 Å. A 3-fold site of O is empty, 1.03 Å from the O, 2.07 Å from the C and 4.08 Å from the Sc. A 3-fold site of O is empty, 1.98 Å from the O, 2.42 Å from the C and 4.09 Å from the Sc. The two empty sites are 2.85 Å apart."}}, {"method": "HSE06", "charge": 4, "stable_for_fermi_levels_eV": null, "net_spin_μB": 1, "structure": "One O lies between the sites, with 1 C at 1.31 Å, 1 Sc at 2.13 Å, 6 O at 2.26 to 2.83 Å and 2 Zr at 2.64 to 2.87 Å. One C lies between the sites, with 3 O at 1.31 to 1.35 Å and 1 Zr at 2.27 Å. One Sc lies 0.35 Å from a 7-fold site of Zr, with 6 O at 2.02 to 2.17 Å. A 3-fold site of O is empty, 1.05 Å from the O, 2.13 Å from the C and 2.30 Å from the Sc. A 3-fold site of O is empty, 1.97 Å from the O, 2.39 Å from the C and 2.34 Å from the Sc. The two empty sites are 2.85 Å apart. Its largest moments, in μB, are 0.42 on C, 0.16 on Zr and 0.11 on O.", "energy_eV": {"HSE06": 2361.321}, "of_which_Kumagai_Oba_correction_eV": 1.014}, {"method": "HSE06", "charge": 3, "stable_for_fermi_levels_eV": [2.51, 3.19], "net_spin_μB": 0, "structure": "One C lies between the sites, with 2 O at 1.29 to 1.31 Å, 1 Zr at 2.43 Å and 1 Sc at 2.61 Å. One Sc lies 0.31 Å from a 7-fold site of Zr, with 7 O at 2.03 to 2.33 Å and 1 C at 2.61 Å. A 3-fold site of O is empty, 2.16 Å from the C and 3.97 Å from the Sc. Those two atoms are 2.61 Å apart.", "energy_eV": {"HSE06": 2363.071}, "of_which_Kumagai_Oba_correction_eV": 0.602, "nearest_atoms": ["C 0.70 -0.56 -0.03", "Sc -1.58 -0.68 1.24", "O 0.54 0.25 0.97", "O 0.14 -1.71 0.20", "O -2.94 -1.87 2.16", "O -2.43 0.83 2.38", "O -0.51 -1.40 2.92", "O -2.00 0.80 -0.27", "O -2.36 -1.81 -0.50", "Zr 2.13 -0.44 -1.98", "Zr -1.07 2.40 -1.53", "O 3.01 0.83 -0.36", "Zr 1.77 2.11 0.77", "O -0.04 2.84 0.29", "O 1.17 0.59 -3.52", "O 2.84 -1.83 -0.52", "O 0.42 -1.56 -2.39", "O 0.37 3.68 -2.24", "O 2.30 -1.84 2.09", "O -1.54 0.86 -2.86", "O 2.72 3.46 -0.51"], "next_state_found": {"method": "HSE06", "higher_by_eV": {"HSE06": 0.31}, "net_spin_μB": 0, "structure": "One C lies between the sites, with 2 O at 1.29 to 1.31 Å and 2 Zr at 2.38 to 2.65 Å. One Sc lies 0.30 Å from a 7-fold site of Zr, with 6 O at 2.02 to 2.30 Å. A 3-fold site of O is empty, 2.19 Å from the C and 2.34 Å from the Sc. Those two atoms are 3.22 Å apart."}}, {"method": "HSE06", "charge": 2, "stable_for_fermi_levels_eV": null, "net_spin_μB": 1, "structure": "One C lies between the sites, with 2 O at 1.36 to 1.40 Å, 2 Zr at 2.30 to 2.47 Å and 1 Sc at 2.67 Å. One Sc lies on a 7-fold site of Zr, with 6 O at 2.04 to 2.25 Å and 1 C at 2.67 Å. A 3-fold site of O is empty, 1.06 Å from the C and 2.24 Å from the Sc. Those two atoms are 2.67 Å apart. Of the host's other atoms, these have drawn apart: Zr–O from 2.16 to 3.14 Å. Its largest moments, in μB, are 0.49 on C, 0.12 on O and 0.12 on Zr.", "energy_eV": {"HSE06": 2366.351}, "of_which_Kumagai_Oba_correction_eV": 0.173}, {"method": "HSE06", "charge": 1, "stable_for_fermi_levels_eV": [3.19, 3.31], "net_spin_μB": 2, "structure": "One Sc lies on a 7-fold site of Zr, with 6 O at 2.03 to 2.22 Å and 1 C at 2.37 Å. One C lies between the sites, with 1 O at 1.31 Å, 1 Sc at 2.37 Å and 3 Zr at 2.37 to 2.83 Å. A 3-fold site of O is empty, 2.33 Å from the Sc and 1.03 Å from the C. Those two atoms are 2.37 Å apart. Of the host's other atoms, these have drawn apart: Zr–O from 2.16 to 2.86 Å. Its largest moments, in μB, are 1.17 on C and 0.28 on O.", "energy_eV": {"HSE06": 2369.45}, "of_which_Kumagai_Oba_correction_eV": 0.025, "nearest_atoms": ["Sc 0.73 -0.81 1.07", "C -0.56 0.73 -0.19", "O -0.62 0.90 1.10", "O 1.32 -2.14 2.48", "O -1.10 -1.72 0.68", "O 1.72 -2.17 -0.19", "Zr -1.96 -1.06 -1.13", "Zr 1.08 1.66 -1.62", "O 2.11 0.52 -0.01", "O 1.60 0.47 2.68", "O 0.15 0.76 -3.28", "O -3.13 0.55 0.08", "O -0.65 -2.39 -1.93", "O -0.64 2.81 -1.97", "Zr -2.46 2.10 1.40", "O -2.60 0.45 -2.53"], "next_state_found": {"method": "HSE06", "higher_by_eV": {"HSE06": 0.26}, "net_spin_μB": 0, "structure": "One C lies 0.97 Å from a 3-fold site of O, with 2 O at 1.48 to 1.52 Å, 1 Sc at 2.08 Å and 2 Zr at 2.31 to 2.76 Å. One Sc lies 0.37 Å from a 7-fold site of Zr, with 6 O at 2.06 to 2.34 Å and 1 C at 2.08 Å. Those two atoms are 2.08 Å apart."}}, {"method": "HSE06", "charge": 0, "stable_for_fermi_levels_eV": null, "net_spin_μB": 1, "structure": "One Sc lies on a 7-fold site of Zr, with 6 O at 2.07 to 2.26 Å and 1 C at 2.29 Å. One C lies between the sites, with 1 O at 1.40 Å, 3 Zr at 2.22 to 2.80 Å and 1 Sc at 2.29 Å. A 3-fold site of O is empty, 2.29 Å from the Sc and 1.01 Å from the C. Those two atoms are 2.29 Å apart. Its largest moments, in μB, are 0.62 on C and 0.10 on O.", "energy_eV": {"HSE06": 2372.836}, "of_which_Kumagai_Oba_correction_eV": 0}, {"method": "HSE06", "charge": -1, "stable_for_fermi_levels_eV": null, "net_spin_μB": 0, "structure": "One C lies between the sites, with 1 O at 1.51 Å and 3 Zr at 2.17 to 2.33 Å. One Sc lies on a 7-fold site of Zr, with 6 O at 2.05 to 2.27 Å. A 3-fold site of O is empty, 1.36 Å from the C and 2.30 Å from the Sc. Those two atoms are 3.44 Å apart.", "energy_eV": {"HSE06": 2376.248}, "of_which_Kumagai_Oba_correction_eV": 0.121}, {"method": "HSE06", "charge": -2, "stable_for_fermi_levels_eV": null, "net_spin_μB": 1, "structure": "One Sc lies on a 7-fold site of Zr, with 6 O at 2.10 to 2.31 Å and 1 C at 2.25 Å. One C lies on a 4-fold site of O, with 3 Zr at 2.15 to 2.23 Å, 1 Sc at 2.25 Å and 4 O at 2.66 to 2.73 Å. Those two atoms are 2.25 Å apart. Its largest moments, in μB, are 0.69 on C and 0.10 on Zr.", "energy_eV": {"HSE06": 2379.649}, "of_which_Kumagai_Oba_correction_eV": 0.422}, {"method": "HSE06", "charge": -3, "stable_for_fermi_levels_eV": [3.31, 5.21], "net_spin_μB": 0, "structure": "One Sc lies on a 7-fold site of Zr, with 6 O at 2.10 to 2.37 Å and 1 C at 2.19 Å. One C lies on a 4-fold site of O, with 3 Zr at 2.08 to 2.13 Å, 1 Sc at 2.19 Å and 2 O at 2.65 to 2.70 Å. Those two atoms are 2.19 Å apart.", "energy_eV": {"HSE06": 2382.705}, "of_which_Kumagai_Oba_correction_eV": 0.85, "nearest_atoms": ["Sc 0.54 -0.76 -0.58", "C -0.54 0.76 0.58", "Zr 0.09 2.19 1.96", "Zr -2.04 -0.33 1.53", "O 2.35 0.26 -0.33", "Zr -1.61 1.74 -0.99", "O 1.76 -2.37 -1.38", "O 1.39 -1.57 1.28", "O -0.10 0.67 -2.14", "O -1.03 -2.03 0.40", "O -0.62 -1.91 -2.30", "O -3.00 0.34 -0.30", "O -1.04 3.41 0.35", "O -1.00 0.67 3.31", "O 1.88 1.12 2.34"], "next_state_found": {"method": "HSE06", "higher_by_eV": {"HSE06": 0.06}, "net_spin_μB": 0, "structure": "One C lies on a 4-fold site of O, with 3 Zr at 2.09 to 2.14 Å, 1 Sc at 2.17 Å and 1 O at 2.64 Å. One Sc lies on a 7-fold site of Zr, with 6 O at 2.10 to 2.42 Å and 1 C at 2.17 Å. Those two atoms are 2.17 Å apart."}}], "search": {"charges_tried": [-5, -4, -3, -2, -1, 0, 1, 2, 3, 4, 5, 6, 7], "r2SCAN_relaxations_in_the_small_cell": 817, "r2SCAN_relaxations_in_the_main_cell": 87, "HSE06_relaxations": 52}, "host_crystal": {"lattice": "relaxed in r²SCAN", "primitive_cell_Å": ["5.1540 0.0000 -0.0098", "0.0000 5.2256 0.0000", "-0.8618 0.0000 5.2606"], "atoms_Å": ["Zr 0.9036 0.2201 1.5249", "Zr 3.3885 5.0055 3.7259", "Zr 3.8195 2.8328 1.0956", "Zr 0.4727 2.3927 4.1552", "O -0.1904 3.8812 2.7459", "O 4.4826 1.3444 2.5049", "O 4.0516 1.2684 5.1352", "O 0.2405 3.9572 0.1156", "O 1.6574 0.8734 3.4432", "O 2.6348 4.3522 1.8076", "O 2.2039 3.4861 4.4379", "O 2.0883 1.7394 0.8129"], "static_permittivity_in_r2SCAN_xx_yy_zz": [22.5, 21.0, 16.8], "supercells": {"small": {"atoms": 72, "nearest_image_Å": 9.6}, "main": {"atoms": 144, "nearest_image_Å": 12.5, "matrix": [[-1, -2, -1], [1, -2, 1], [-2, 1, 1]], "k_point": [0.23, -0.23, 0.208]}, "large": {"atoms": 288, "nearest_image_Å": 16}}}, "notes_on_the_results": {"notes_with_values_in_HSE06_unless_they_name_another_method": ["C_O–Sc_Zr(+3) has rearranged so that its parts' sites are 3.75 Å apart, against 2.05 Å for the nearest such sites, so its binding and levels aren't those of a plain pair on nearest sites. One on neighbouring sites was 0.31 eV higher.", "C_O(+6) has a charge correction of 2.8 eV, so its energy is less sure.", "C_O(+6) fits a point charge poorly, so its correction may be off by 0.2 eV, by a rough estimate.", "C_O(+4) has more of the host's atoms off their sites than at -2, so its further carriers may be held by the rearranged host as much as by the defect.", "C_O(+2) has another spin within 0.1 eV, so its spin is undecided.", "Sc_Zr(+1) has a state in which atoms of the host have joined or left their sites to take the further holes, which isn't counted. It would lie under the less positive charges for a Fermi level below 1.00 eV. The state that is given lies 1.08 eV above it.", "Sc_Zr(+2) has a state in which atoms of the host have joined or left their sites to take the further holes, which isn't counted. It would lie under the less positive charges for a Fermi level below 0.79 eV.", "In HSE06 the host traps a hole by itself, 0.17 eV from the band's edge, so a further one that a defect holds no more than 0.05 eV deeper isn't counted."]}, "run_times": ["search of many r²SCAN relaxations, four at a time, in the small cell, 16 runs (72 atoms): 720 to 2,552 s each on 16 vCPUs (AMD EPYC, Intel Xeon).", "r²SCAN relaxation, in the main cell, 96 runs: 39 to 293 s each on 8 vCPUs (AMD EPYC, Intel Xeon).", "HSE06 band edges, in the primitive cell (12 atoms): 15 s on 32 vCPUs (AMD EPYC).", "r²SCAN band edges, in the primitive cell, 2 runs (12 atoms): 4 to 33 s each on 32 vCPUs (AMD EPYC).", "HSE06 relaxation, in the main cell, 53 runs: 6 to 28 s each on one H100.", "r²SCAN relaxation, in the large cell, 5 runs: 4 to 10 s each on one H100.", "PBE0 relaxation, in the main cell, 5 runs: 6 to 7 s each on one H100.", "PBE0 band edges, in the primitive cell (12 atoms): 13 s on 32 vCPUs (AMD EPYC)."]}